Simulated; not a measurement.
{"formula": "Ba2PdCu2", "space_group": "C2/m", "property": "relaxed structure and formation energy", "method": {"name": "r²SCAN", "program": "dft", "known_error": "On alloys and other crystals with few anions or none in our tests, it missed measured formation enthalpies by 0.05 eV per atom and volumes by 1.5% on average. Its competing phases and elements may have used any of our builds. Put on one zero, their energies agreed within 0.13 meV per atom in nine of ten, but about one magnetic run in fifty ended in another state."}, "notes": ["A learned potential took the relaxation's first steps, and DFT finished it. No distortion of lower symmetry was looked for, except any that an order of spins or orbitals brings, so the crystal may be unstable against one.", "The hull is built from a list of measured and predicted phases of these elements, in the same method. Most of those were relaxed by a learned potential and then loosely by DFT, which in a few left the potential's cell as it was.", "In our tests the cohesive energies of 22 transition metals missed by 0.4 eV per atom on average, and a compound carries its elements' errors in proportion.", "The states at the Fermi level are averaged over about 0.1 eV.", "A label such as Ba1 counts that element's sites, in the structure's order.", "The formation energy is relative to bcc Ba, fcc Pd (ferromagnetic in r²SCAN, unlike the real metal; the moments lower that metal by about 10 meV per Pd atom) and fcc Cu.", "Our list of phases has no other structure of this formula, so none was compared."], "structure": {"cell": {"a": 11.71, "b": 4.496, "c": 11.686, "beta": 115.6}, "sites": [["Ba", "4i", 0.097, 0, 0.3902], ["Ba", "4i", 0.2973, 0, 0.8641], ["Pd", "4i", 0.4358, 0, 0.1838], ["Cu", "4i", 0.0335, 0, 0.9147], ["Cu", "4i", 0.4056, 0, 0.3912]], "relaxed_in": "r²SCAN", "before_relaxation": {"source": "a calculated one from the Alexandria database", "space_group": "C2/m", "cell": {"a": 11.834, "b": 4.539, "c": 11.836, "beta": 115.84}, "sites": [["Ba", "4i", 0.096, 0, 0.3902], ["Ba", "4i", 0.2973, 0, 0.8633], ["Pd", "4i", 0.4347, 0, 0.1837], ["Cu", "4i", 0.0334, 0, 0.9147], ["Cu", "4i", 0.4017, 0, 0.3903]]}}, "values": {"formation_energy_eV_per_atom": -0.207, "energy_above_hull_meV_per_atom": 64, "cohesive_energy_eV_per_atom": 3.4, "band_gap_eV": 0.0, "states_at_fermi_level_per_eV_per_atom": 0.49, "unenhanced_sommerfeld_coefficient_mJ_per_K2_per_mol_of_atoms": 1.15, "density_g_per_cm3": 6.08, "volume_Å3_per_atom": 27.75, "magnetic_order": "none", "dimensions_of_bonding": 3, "is_polar": false, "nearest_neighbours_Å": {"Cu–Cu": 2.44, "Pd–Cu": 2.6, "Ba–Cu": 3.18}, "neighbours": {"Ba1": "6 Cu at 3.18 to 3.61 Å, 2 Pd at 3.24 Å and 6 Ba at 4.07 to 4.31 Å", "Ba2": "7 Cu at 3.35 to 3.67 Å, 4 Pd (1 at 3.37, 2 at 3.39 and 1 at 3.41 Å) and 8 Ba at 4.28 to 4.50 Å", "Pd": "3 Cu (1 at 2.60 and 2 at 2.62 Å) and 6 Ba at 3.24 to 3.41 Å", "Cu1": "1 Cu at 2.44 Å, 2 Pd at 2.62 Å and 6 Ba at 3.21 to 3.41 Å", "Cu2": "1 Cu at 2.55 Å, 1 Pd at 2.60 Å (Cu–Cu–Pd 121°) and 7 Ba at 3.18 to 3.67 Å"}, "lowest_mixture_of_other_formulas": [{"formula": "Ba2Pd", "space_group": "R3m", "share_of_atoms": 0.6, "formation_energy_eV_per_atom": -0.452, "structure_is_from": "OQMD"}, {"formula": "Cu", "share_of_atoms": 0.4}], "energy_above_that_mixture_meV_per_atom": 64}, "notes_on_the_results": {"notes": ["No lower state came from starting with parallel or opposed spins."]}, "run_times": {"relaxation_and_ground_state": ["The learned potential PET-MAD, first guess at the structure, which DFT may not use (10 atoms): 15 s on 4 vCPUs (AMD EPYC).", "r²SCAN single point, 4 runs (10 atoms): from 13 s (144 k-points, light settings) to 19 s (40 k-points, spin-polarised) on 4 vCPUs (AMD EPYC), summing to 61 s.", "r²SCAN single point, 9 runs: from 9 s (10 atoms, 135 k-points, spin-polarised, light settings) to 34 s (20 atoms, 72 k-points, spin-polarised, light settings) on 16 vCPUs (AMD EPYC), summing to 2.5 min.", "r²SCAN relaxation (10 atoms, 180 k-points, 4 steps): 13 s on 16 vCPUs (AMD EPYC).", "r²SCAN single point with band energies (10 atoms, 200 k-points, bands at 253 k-points): 23 s on 16 vCPUs (AMD EPYC).", "Together these used 55 vCPU-minutes."]}}